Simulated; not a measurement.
{"subject": "Diffusion of In in place of Al, with one Al vacancy, along the coincidence interface of Al3Sc(111) with O-terminated α-quartz SiO2(0001)", "series": ["Vacancies, alone or with a guest, diffusing along the coincidence interface of Al3Sc(111) with O-terminated α-quartz SiO2(0001), in which the moving element changes", "Diffusion of In in place of Al, with one Al vacancy, along interfaces of Al3Sc (L12), in which the liner or cap changes"], "method": "Plane-wave PAW r²SCAN, at a cutoff of 540 eV, with no spin–orbit coupling, zero-point energy, tunnelling or entropy. The periodic cell has 148 sites and one defect, 10.0 Å from its images. Its size is fixed, as are the atoms at its second interface, 15.5 Å away through the Al3Sc and 10.6 Å on the other side. The perfect crystal's cell has 108 sites, and meshes that are about as dense. A learned potential proposed the defect's forms and the hops between them, some of several atoms at once, from 4.5 Å into the Al3Sc, where heights are negative, to 1.0 Å beyond the interface. The guest wasn't tried on the sites of the SiO2 or inside that, where it may lie lower. An optimiser of ours then relaxed on r²SCAN's forces the forms that might be lowest, and the forms and saddles of the lowest routes, aiming at 0.03 eV/Å, on 4 k-points and with a Gaussian smearing of 0.25 eV. Those runs had no spin. It passed by those of the host's hops that the potential, corrected by the case's DFT results, put about 0.3 eV or more under their route's top. For some lesser hop it found only a path that stays under the route's top, and no saddle. Hops in which atoms pass from site to site in a ring round the cell, or that take an antisite about half its width from the rest of the defect, were left out. Each relaxed hop was traced from end to end, in steps that move no atom by more than about 1 Å, so a short one may have no points but its ends and its top. No frequencies were calculated. Each energy is a single point on 27 k-points, with a search for lower electronic states, extrapolated from a smearing of 0.15 eV. There the program solves a few k-points and interpolates to the rest, and the search's trials take a coarser mesh. The other methods are such single points on r²SCAN's deciding structures, on 27 k-points, scaled to their own volume of Al3Sc: PBEsol (510 eV, lengths × 0.9961) and RPBE (510 eV, lengths × 1.0128). Lengths, charges and moments are r²SCAN's. A route is a chain of hops that carries In on without end, at least partly along the named direction, and its migration barrier is its highest point over that defect's lowest form. A guest and its vacancy or extra atom travel together, within about half the cell's width, so routes on which they part are left out. Of the host's atoms only Al was sent from site to site, so forms and routes with antisites weren't sought, though any that turned up count. They could raise or lower the barrier. Each migration barrier counts from the lowest state in its own cell, so where the interface binds the mover it can have a higher one than the crystal and still carry more.", "known_errors": "In random cases without a gap, a second search, twice as hard and on another potential, changed the easiest direction's value by 0.03 eV on average (2% of the mean value), and by over 0.1 eV in 4 of 32, and the other direction's by 0.02 eV on average (1% of the mean value), and by over 0.1 eV in 3 of 32. In tests, mostly of metals' grain boundaries, a new search in a cell of about twice the area changed the easiest direction's value by 0.15 eV on average (8% of the mean value), and by over 0.1 eV in 7 of 12, and the other direction's by 0.13 eV on average (6% of the mean value), and by over 0.1 eV in 3 of 11. One ordered boundary or interface at 0 K isn't a real one, which is more disordered and has many routes. ", "lab_check": "This sort missed its lab check, of activation energies along wires' interfaces. Differences between liners or caps were off by 0.39 eV, or 128% of their measured size. Real liners and caps are often amorphous, and ours are crystals.", "clean_interface": {"method": "r²SCAN", "surface_cells_of_wire_and_partner": [3, 4], "angle_between_their_shortest_lattice_vectors_deg": 30.0, "wire_strain_percent": 0, "partner_principal_strains_percent": [1.7, 1.7], "wire_thickness_A": 15.5, "partner_thickness_A": 10.6, "wire_atoms_in_a_full_layer": 12, "wire_atoms_added_at_the_interface": 8, "wires_outer_layers": [{"atoms": 8, "spacing_from_the_partners_first_layer_A": 1.27}], "pairs_across_the_interface": {"Al-O": {"shortest_A": 1.75, "within_2.24_A": {"pairs_per_nm2": 10.4, "mean_A": 1.86}}, "Al-Si": {"shortest_A": 2.98}, "Sc-O": {"shortest_A": 2.05, "within_2.83_A": {"pairs_per_nm2": 6.9, "mean_A": 2.21}}, "Sc-Si": {"shortest_A": 3.06, "within_3.37_A": {"pairs_per_nm2": 2.3, "mean_A": 3.07}}}, "work_of_parting_one_layer_within_the_wire_J_m2": 2.08, "partner": "Every layer of it has distorted, by 0.23 to 0.9 Å.", "found_by": "learned potentials' searches over translations and the number of the wire's formula units, with the lowest forms relaxed in r²SCAN. The orientation and termination were chosen, and the interface was kept sharp."}, "in_the_perfect_crystal": [{"defect": "In in place of Al, with one Al vacancy", "searched": {"PET-MAD": {"starts": 30, "forms": 9, "paths": 23}, "r²SCAN": {"forms": 3, "paths": 3, "further_tops_looked_at": 4}}, "forms": [{"form": "A", "In": {"neighbours_A": {"Al": [2.87, 2.87, 2.94, 2.94, 3.0, 3.01, 3.03], "Sc": [2.9, 2.9, 2.97, 2.97]}, "next_atom_beyond_those_A": 3.95, "Voronoi_volume_A3": 19.7, "from_the_nearest_Al_site_A": 0.13, "Bader_charge_e": -0.95}, "emptiest_Al_site_before_it_was_emptied": {"neighbours_A": {"Sc": [2.89, 2.89, 2.89, 2.89], "Al": [2.89, 2.89, 2.89, 2.89, 2.89, 2.89, 2.89, 2.89]}, "next_atom_beyond_those_A": 4.09, "Voronoi_volume_A3": 17.1}, "nearest_atom_to_that_site_now_A": 2.76, "In_to_that_A": 2.76, "over_the_lowest_form_eV": {"r²SCAN": 0.0}}, {"form": "B", "In": {"neighbours_A": {"Al": [2.92, 2.92, 2.93, 2.93, 2.95, 2.95, 2.95, 2.95], "Sc": [2.92, 2.93, 2.93, 2.93]}, "next_atom_beyond_those_A": 4.02, "Voronoi_volume_A3": 17.9, "from_the_nearest_Al_site_A": 0.03, "Bader_charge_e": -1.0}, "emptiest_Al_site_before_it_was_emptied": {"neighbours_A": {"Sc": [2.89, 2.89, 2.89, 2.89], "Al": [2.89, 2.89, 2.89, 2.89, 2.89, 2.89, 2.89, 2.89]}, "next_atom_beyond_those_A": 4.09, "Voronoi_volume_A3": 17.1}, "nearest_atom_to_that_site_now_A": 2.86, "In_to_that_A": 4.12, "over_the_lowest_form_eV": {"r²SCAN": 0.2}}], "main_hops": [{"hop": 1, "between_forms": ["A", "A"], "atoms_that_move_A": [["In", 2.64]], "In_at_the_top": {"neighbours_A": {"Al": [2.63, 2.63, 3.05, 3.05], "Sc": [2.8, 2.8]}, "next_atom_beyond_those_A": 3.41, "Voronoi_volume_A3": 22.5, "Bader_charge_e": -0.89}, "top_over_its_two_ends_eV": {"r²SCAN": [0.88, 0.88]}, "top_over_the_lowest_form_eV": {"r²SCAN": 0.88}}, {"hop": 2, "between_forms": ["A", "one that isn't listed"], "atoms_that_move_A": [["Al", 2.81]], "Al_at_the_top": {"neighbours_A": {"Al": [2.54, 2.54, 2.92, 2.95], "Sc": [2.8, 2.8]}, "next_atom_beyond_those_A": 3.39, "Voronoi_volume_A3": 21.7, "Bader_charge_e": -0.72}, "top_over_the_lowest_form_eV": {"r²SCAN": 1.08}}, {"hop": 3, "between_forms": ["A", "B"], "atoms_that_move_A": [["Al", 2.84]], "Al_at_the_top": {"neighbours_A": {"Al": [2.57, 2.57, 3.07], "Sc": [2.75, 2.75], "In": [2.95]}, "next_atom_beyond_those_A": 3.34, "Voronoi_volume_A3": 21.8, "Bader_charge_e": -0.64}, "top_over_its_two_ends_eV": {"r²SCAN": [1.14, 0.95]}, "top_over_the_lowest_form_eV": {"r²SCAN": 1.14}}], "lowest_route_in_any_direction": {"hops_in_a_repeat": 6, "repeat_A": 4.09, "highest_hop": 3, "migration_barrier_eV": {"r²SCAN": 1.14, "PBEsol": 1.05, "RPBE": 0.99}}}], "at_the_interface": [{"defect": "In in place of Al, with one Al vacancy", "searched": {"PET-MAD": {"starts": 242, "forms": 264, "paths": 361}, "r²SCAN": {"forms": 62, "paths": 28, "further_tops_looked_at": 14}}, "forms": [{"form": "A", "In": {"height_A": -2.49, "neighbours_A": {"Al": [2.85, 2.89, 3.08, 3.18, 3.4, 3.44, 3.51], "Sc": [2.95, 2.97, 2.97, 3.24, 3.56]}, "next_atom_beyond_those_A": 3.87, "Voronoi_volume_A3": 22.8, "from_the_nearest_Al_site_A": 0.4}, "emptiest_Al_site_before_it_was_emptied": {"height_A": -0.8, "neighbours_A": {"O": [1.89]}, "next_atom_beyond_those_A": 2.56, "Voronoi_volume_A3": 19.0}, "nearest_atom_to_that_site_now_A": 2.14, "In_to_that_A": 4.71, "over_the_lowest_form_eV": {"r²SCAN": 0.0}}, {"form": "B", "In": {"height_A": -2.62, "neighbours_A": {"Al": [2.83, 2.88, 2.93, 3.0, 3.04, 3.23, 3.3], "Sc": [2.93, 2.96, 3.19]}, "next_atom_beyond_those_A": 3.73, "Voronoi_volume_A3": 23.2, "from_the_nearest_Al_site_A": 0.24}, "emptiest_Al_site_before_it_was_emptied": {"height_A": -0.8, "neighbours_A": {"O": [1.89]}, "next_atom_beyond_those_A": 2.56, "Voronoi_volume_A3": 19.0}, "nearest_atom_to_that_site_now_A": 2.19, "In_to_that_A": 2.66, "over_the_lowest_form_eV": {"r²SCAN": 0.07}}, {"form": "C", "In": {"height_A": -2.67, "neighbours_A": {"Al": [2.79, 2.9, 2.91, 2.96, 3.1, 3.16, 3.26], "Sc": [2.89, 3.04, 3.21]}, "next_atom_beyond_those_A": 3.85, "Voronoi_volume_A3": 22.6, "from_the_nearest_Al_site_A": 0.49}, "emptiest_Al_site_before_it_was_emptied": {"height_A": -0.8, "neighbours_A": {"O": [1.89]}, "next_atom_beyond_those_A": 2.56, "Voronoi_volume_A3": 19.0}, "nearest_atom_to_that_site_now_A": 2.17, "In_to_that_A": 2.17, "over_the_lowest_form_eV": {"r²SCAN": 0.09}}, {"form": "D", "In": {"height_A": -2.85, "neighbours_A": {"Al": [2.83, 2.86, 2.98, 3.01, 3.07, 3.09, 3.12, 3.4], "Sc": [2.92, 2.94, 3.07], "O": [3.52]}, "next_atom_beyond_those_A": 3.66, "Voronoi_volume_A3": 20.9, "from_the_nearest_Al_site_A": 0.23}, "emptiest_Al_site_before_it_was_emptied": {"height_A": -0.95, "neighbours_A": {"O": [1.94]}, "next_atom_beyond_those_A": 2.59, "Voronoi_volume_A3": 16.2}, "nearest_atom_to_that_site_now_A": 2.3, "In_to_that_A": 2.53, "over_the_lowest_form_eV": {"r²SCAN": 0.69}}, {"form": "E", "In": {"height_A": -0.92, "neighbours_A": {"O": [2.27, 2.67], "Al": [2.75, 2.95, 2.95], "Sc": [2.77, 2.99], "Si": [3.0]}, "next_atom_beyond_those_A": 3.39, "Voronoi_volume_A3": 19.4, "from_the_nearest_Al_site_A": 0.26}, "emptiest_Al_site_before_it_was_emptied": {"height_A": -0.6, "neighbours_A": {"O": [1.83, 1.89]}, "next_atom_beyond_those_A": 2.59, "Voronoi_volume_A3": 15.4}, "nearest_atom_to_that_site_now_A": 1.95, "In_to_that_A": 2.34, "over_the_lowest_form_eV": {"r²SCAN": 1.0}}, {"form": "F", "In": {"height_A": -2.8, "neighbours_A": {"Al": [2.89, 2.94, 3.01, 3.13, 3.14, 3.43], "Sc": [2.9, 2.98, 2.98, 3.05]}, "next_atom_beyond_those_A": 3.68, "Voronoi_volume_A3": 23.1, "from_the_nearest_Al_site_A": 0.26}, "emptiest_Al_site_before_it_was_emptied": {"height_A": -2.97, "neighbours_A": {"Al": [2.78, 2.83, 2.87, 2.92, 2.95, 2.95, 3.36, 3.45], "Sc": [2.86, 2.88, 2.97], "O": [3.41]}, "next_atom_beyond_those_A": 3.9, "Voronoi_volume_A3": 19.7}, "nearest_atom_to_that_site_now_A": 2.65, "In_to_that_A": 2.95, "over_the_lowest_form_eV": {"r²SCAN": 1.69}}, {"form": "G", "In": {"height_A": -2.65, "neighbours_A": {"Al": [2.82, 2.82, 2.91, 2.97, 3.12, 3.2, 3.25], "Sc": [2.93, 2.96, 3.16]}, "next_atom_beyond_those_A": 3.65, "Voronoi_volume_A3": 22.1, "from_the_nearest_Al_site_A": 0.18}, "emptiest_Al_site_before_it_was_emptied": {"height_A": -3.05, "neighbours_A": {"Al": [2.73, 2.85, 2.86, 2.91, 2.94, 2.99, 3.05], "Sc": [2.88, 2.88, 2.9, 3.13]}, "next_atom_beyond_those_A": 3.46, "Voronoi_volume_A3": 18.4}, "nearest_atom_to_that_site_now_A": 2.5, "In_to_that_A": 3.02, "over_the_lowest_form_eV": {"r²SCAN": 1.92}}, {"form": "H", "In": {"height_A": -2.95, "neighbours_A": {"Al": [2.79, 2.96, 3.0, 3.01, 3.04, 3.11, 3.5], "Sc": [2.88, 2.97, 3.0, 3.16], "O": [3.4]}, "next_atom_beyond_those_A": 3.85, "Voronoi_volume_A3": 21.5, "from_the_nearest_Al_site_A": 0.18}, "emptiest_Al_site_before_it_was_emptied": {"height_A": -2.83, "neighbours_A": {"Al": [2.83, 2.83, 2.87, 2.87, 2.99, 3.02, 3.04, 3.08], "Sc": [2.88, 2.89, 3.05]}, "next_atom_beyond_those_A": 3.91, "Voronoi_volume_A3": 19.2}, "nearest_atom_to_that_site_now_A": 2.78, "In_to_that_A": 2.83, "over_the_lowest_form_eV": {"r²SCAN": 2.1}}, {"form": "I", "In": {"height_A": -2.77, "neighbours_A": {"Al": [2.88, 2.91, 2.98, 2.99, 3.15, 3.16], "Sc": [2.92, 2.97, 2.98, 3.07]}, "next_atom_beyond_those_A": 3.62, "Voronoi_volume_A3": 21.0, "from_the_nearest_Al_site_A": 0.28}, "emptiest_Al_site_before_it_was_emptied": {"height_A": -2.83, "neighbours_A": {"Al": [2.83, 2.83, 2.87, 2.87, 2.99, 3.02, 3.04, 3.08], "Sc": [2.88, 2.89, 3.05]}, "next_atom_beyond_those_A": 3.91, "Voronoi_volume_A3": 19.2}, "nearest_atom_to_that_site_now_A": 2.73, "In_to_that_A": 5.0, "over_the_lowest_form_eV": {"r²SCAN": 2.18}}], "main_hops": [{"hop": 1, "between_forms": ["one that isn't listed", "one that isn't listed"], "atoms_that_move_A": [["Al", 2.71]], "Al_at_the_top": {"height_A": -3.13, "neighbours_A": {"Al": [2.54, 2.64, 2.82, 3.01, 3.06], "Sc": [2.81, 2.94]}, "next_atom_beyond_those_A": 3.54, "Voronoi_volume_A3": 22.8, "moment_muB": 0.01}, "top_over_the_lowest_form_eV": {"r²SCAN": 2.48}}, {"hop": 2, "between_forms": ["one that isn't listed", "one that isn't listed"], "atoms_that_move_A": [["Al", 2.89], ["Sc", 0.81]], "Al_at_the_top": {"height_A": -2.58, "neighbours_A": {"In": [2.63], "Sc": [2.7, 2.88, 2.97]}, "next_atom_beyond_those_A": 3.33, "Voronoi_volume_A3": 25.3}, "top_over_the_lowest_form_eV": {"r²SCAN": 2.51}}, {"hop": 3, "between_forms": ["D", "E"], "atoms_that_move_A": [["Al", 3.34], ["In", 2.46]], "In_at_the_top": {"height_A": -1.53, "neighbours_A": {"Al": [2.54, 2.7, 2.71, 2.74, 3.05, 3.26], "Sc": [2.84], "O": [2.86, 2.98]}, "next_atom_beyond_those_A": 3.31, "Voronoi_volume_A3": 18.9}, "top_over_its_two_ends_eV": {"r²SCAN": [1.84, 1.54]}, "top_over_the_lowest_form_eV": {"r²SCAN": 2.54}}, {"hop": 4, "between_forms": ["I", "F"], "atoms_that_move_A": [["Al", 2.73]], "Al_at_the_top": {"height_A": -2.98, "neighbours_A": {"Al": [2.53, 2.73, 2.87, 3.16, 3.2], "Sc": [2.75]}, "next_atom_beyond_those_A": 3.55, "Voronoi_volume_A3": 25.2}, "top_over_its_two_ends_eV": {"r²SCAN": [0.39, 0.88]}, "top_over_the_lowest_form_eV": {"r²SCAN": 2.57}}, {"hop": 5, "between_forms": ["H", "G"], "atoms_that_move_A": [["In", 2.86]], "In_at_the_top": {"height_A": -2.68, "neighbours_A": {"Al": [2.7, 2.84, 2.87, 2.98], "Sc": [2.8, 2.91]}, "next_atom_beyond_those_A": 3.55, "Voronoi_volume_A3": 24.2}, "top_over_its_two_ends_eV": {"r²SCAN": [0.65, 0.84]}, "top_over_the_lowest_form_eV": {"r²SCAN": 2.75}}], "lowest_route_along_[10-1]": {"hops_in_a_repeat": 32, "repeat_A": {"[10-1]": 8.67, "[-12-1]": 5.0}, "highest_hop": 5, "migration_barrier_eV": {"r²SCAN": 2.75, "PBEsol": 2.61, "RPBE": 2.58}}, "lowest_route_along_[-12-1]": {"hops_in_a_repeat": 28, "repeat_A": {"[10-1]": 0.0, "[-12-1]": 10.01}, "highest_hop": 4, "migration_barrier_eV": {"r²SCAN": 2.57, "PBEsol": 2.54, "RPBE": 2.41}}}], "result": {"in the perfect crystal": {"migration_barrier_eV": {"r²SCAN": 1.14, "PBEsol": 1.05, "RPBE": 0.99}}, "along [10-1]": {"migration_barrier_eV": {"r²SCAN": 2.75, "PBEsol": 2.61, "RPBE": 2.58}}, "along [-12-1]": {"migration_barrier_eV": {"r²SCAN": 2.57, "PBEsol": 2.54, "RPBE": 2.41}}, "segregation_energy_eV_negative_if_bound": {"r²SCAN": -2.11, "PBEsol": -1.99, "RPBE": -1.99}, "easiest_top_over_the_lowest_state_in_the_perfect_crystal_eV": {"r²SCAN": 0.46, "PBEsol": 0.55, "RPBE": 0.42}, "easiest_direction_less_the_perfect_crystal_eV": {"r²SCAN": 1.42, "PBEsol": 1.49, "RPBE": 1.42}, "agreement": "The methods agree on the sign. In r²SCAN, PBEsol and RPBE the migration barrier is higher along the interface. They span 0.07 eV, or 5% of the largest.", "with_the_segregation_energy_counted": {"about": "That difference plus the segregation energy is the change in the activation energy of the flux that this defect carries, while it's dilute and in equilibrium with the perfect crystal. A strongly bound one soon fills its sites, and then gains less. Another defect may carry more.", "easiest_direction_less_the_perfect_crystal_eV": {"r²SCAN": -0.69, "PBEsol": -0.5, "RPBE": -0.57}, "agreement": "The methods agree on the sign. In r²SCAN, PBEsol and RPBE that flux has a lower activation energy along the interface. They span 0.19 eV, or 28% of the largest."}, "log10_rates": {"about": "The common logarithm of (kT/h) exp(−E/kT), per second, with that migration barrier as E. The prefactor is assumed, and entropies and correlation are left out, so it may be off by a few powers of ten. It's for a defect that is already there.", "at_100_C": {"easiest direction": {"r²SCAN": -21.8, "PBEsol": -21.4, "RPBE": -19.7, "spread": 2.1}, "perfect crystal": {"r²SCAN": -2.5, "PBEsol": -1.3, "RPBE": -0.5, "spread": 2.0}}, "at_400_C": {"easiest direction": {"r²SCAN": -6.1, "PBEsol": -5.9, "RPBE": -4.9, "spread": 1.2}, "perfect crystal": {"r²SCAN": 4.6, "PBEsol": 5.3, "RPBE": 5.7, "spread": 1.1}}}}, "structures": {"of": "In in place of Al, with one Al vacancy, at the interface, relaxed in r²SCAN", "cell_A": [[8.6688, 5.0049, 0.0], [-8.6688, 5.0049, 0.0], [-0.9895, 0.6145, 26.0755]], "interface_at_z_A": 13.04, "symbols": "Sc Sc Sc Si Si Si Si O O O O O O O O Al Al Al Al Al Al Al Al Al Sc Sc Sc Sc Sc Sc Sc Sc Sc Sc Sc Sc Sc Sc Sc O O O O O O O O Si Si Si Si O O O O O O O O Si Si Si Si O O O O O O O O Si Si Si Si O O O O O O O O Si Si Si Si O O O O O O O O Sc Sc Al Al Al Al Al Al Al Al Al Al Al Al Al Al Al Al Al Al Al Al Al Al Al Al Al Al Al Al Al Al Al Al Al Al Al Al Al Al Al Al Al Al Al Al Al Al Al Al Al In", "lowest_form_A": [[6.62, 5.9, 24.07], [3.77, 0.8, 24.43], [0.77, 5.94, 24.16], [2.35, 1.06, 21.57], [6.81, -1.49, 21.54], [7.24, 3.11, 21.75], [2.38, 6.01, 21.69], [2.1, 2.58, 21.96], [6.52, -0.01, 22.06], [7.32, 4.43, 22.68], [1.9, 7.37, 22.42], [2.56, 5.07, 23.05], [7.75, 2.05, 22.97], [7.21, -2.46, 22.8], [2.21, 0.18, 22.99], [-0.45, 3.31, 24.2], [0.95, 0.93, 24.43], [4.86, -1.76, 24.42], [5.02, 3.24, 24.4], [6.53, 0.67, 23.71], [2.22, 3.28, 23.62], [2.31, 8.43, 23.85], [3.84, 5.72, 24.38], [-0.73, 8.46, 24.28], [1.82, 8.48, 0.45], [7.6, -1.42, 0.4], [4.68, 3.5, 0.65], [4.7, 6.84, 2.92], [1.82, 1.86, 2.89], [7.61, 1.87, 2.89], [7.6, 5.19, 5.27], [4.72, 0.16, 5.27], [1.83, 5.19, 5.26], [1.83, 8.48, 7.64], [7.6, -1.48, 7.66], [4.71, 3.5, 7.64], [4.71, 6.84, 10.1], [1.86, 1.86, 9.87], [7.64, 1.84, 9.91], [3.25, 3.22, 13.84], [-0.45, 5.6, 13.83], [0.14, 0.29, 13.35], [3.92, -1.98, 13.53], [0.65, 3.29, 13.33], [5.3, 1.68, 13.37], [5.99, 6.39, 13.68], [1.03, 7.86, 13.73], [0.18, 4.32, 14.51], [4.3, 2.26, 14.52], [4.73, 6.95, 14.48], [0.37, 9.16, 14.5], [3.64, 0.84, 15.04], [7.71, -1.68, 15.17], [7.64, 3.63, 15.11], [3.68, 5.82, 14.99], [1.3, 4.74, 15.59], [5.17, 2.9, 15.71], [5.24, -2.25, 15.8], [1.26, -0.14, 15.65], [2.62, 0.49, 16.27], [6.65, -1.77, 16.41], [6.59, 3.37, 16.31], [2.62, 5.46, 16.16], [2.42, 1.86, 17.13], [6.49, -0.29, 17.02], [6.31, 4.77, 17.05], [2.24, 6.86, 16.9], [3.23, 4.41, 17.24], [7.15, 2.25, 17.33], [7.2, -2.82, 17.52], [3.24, -0.65, 17.2], [2.81, 3.11, 18.11], [6.99, 0.82, 18.08], [6.98, 5.72, 18.16], [2.81, 7.98, 17.92], [4.05, 2.74, 19.08], [-0.24, 5.39, 18.67], [-0.27, 10.07, 18.57], [4.13, 7.4, 18.65], [1.5, 3.46, 18.99], [5.89, 0.9, 19.25], [6.01, 5.78, 19.46], [1.67, 8.3, 19.01], [0.45, 4.41, 19.75], [4.89, 1.82, 20.12], [4.84, 6.78, 19.95], [0.57, 9.26, 19.69], [3.85, 0.89, 20.95], [-0.66, 3.48, 20.45], [-0.39, 8.26, 20.53], [3.73, 6.0, 20.83], [1.18, 5.38, 20.83], [5.79, 2.75, 21.13], [5.47, -2.07, 20.85], [1.27, 0.39, 20.58], [4.34, -0.06, 12.63], [7.68, -3.06, 12.91], [3.26, 1.0, 0.59], [4.71, -1.47, 0.64], [0.35, 1.06, 0.52], [0.37, 6.04, 0.5], [1.84, 3.58, 0.5], [6.14, 1.06, 0.62], [6.18, 6.02, 0.58], [7.56, 3.56, 0.48], [3.32, 6.02, 0.43], [6.17, -0.67, 2.91], [7.61, -3.14, 2.88], [3.25, -0.66, 2.91], [3.25, 4.37, 2.91], [4.72, 1.84, 2.94], [0.37, 4.36, 2.87], [0.38, 9.38, 2.88], [1.82, 6.86, 2.88], [6.16, 4.36, 2.94], [0.38, 2.69, 5.26], [1.82, 0.17, 5.25], [6.17, -2.32, 5.28], [6.16, 2.67, 5.27], [7.61, 0.17, 5.26], [3.27, 2.68, 5.27], [3.28, 7.67, 5.29], [4.72, 5.19, 5.29], [0.39, 7.69, 5.25], [3.28, 0.98, 7.59], [4.71, -1.51, 7.67], [0.36, 0.99, 7.61], [0.38, 6.0, 7.6], [1.83, 3.54, 7.63], [6.15, 1.0, 7.6], [6.14, 6.02, 7.67], [7.6, 3.53, 7.62], [3.28, 6.0, 7.68], [7.64, -3.27, 9.99], [3.22, -0.7, 10.01], [3.34, 4.32, 10.18], [4.69, 1.77, 9.93], [0.48, 4.35, 10.04], [0.38, 9.33, 9.96], [1.82, 6.73, 10.24], [6.16, 4.38, 10.11], [-0.01, 6.7, 12.55], [2.44, 7.95, 12.48], [6.18, 2.43, 12.02], [2.2, 2.98, 12.43], [1.57, 0.37, 12.09], [6.35, -0.75, 10.55]], "top_of_the_easiest_route_A": [[6.62, 5.9, 24.07], [3.77, 0.8, 24.43], [0.77, 5.94, 24.16], [2.35, 1.06, 21.57], [6.81, -1.49, 21.54], [7.24, 3.11, 21.75], [2.38, 6.01, 21.69], [2.1, 2.58, 21.96], [6.52, -0.01, 22.06], [7.32, 4.43, 22.68], [1.9, 7.37, 22.42], [2.56, 5.07, 23.05], [7.75, 2.05, 22.97], [7.21, -2.46, 22.8], [2.21, 0.18, 22.99], [-0.45, 3.31, 24.2], [0.95, 0.93, 24.43], [4.86, -1.76, 24.42], [5.02, 3.24, 24.4], [6.53, 0.67, 23.71], [2.22, 3.28, 23.62], [2.31, 8.43, 23.85], [3.84, 5.72, 24.38], [-0.73, 8.46, 24.28], [1.8, 8.49, 0.44], [7.58, -1.41, 0.39], [4.66, 3.5, 0.64], [4.67, 6.85, 2.9], [1.79, 1.88, 2.88], [7.57, 1.88, 2.88], [7.55, 5.2, 5.24], [4.67, 0.18, 5.25], [1.77, 5.2, 5.23], [1.76, 8.53, 7.58], [7.57, -1.49, 7.68], [4.63, 3.51, 7.61], [4.49, 6.78, 10.01], [1.8, 1.8, 9.86], [7.57, 1.77, 9.91], [3.3, 3.18, 13.79], [-0.44, 5.57, 13.78], [0.26, 0.19, 13.42], [4.07, -1.87, 13.6], [0.73, 3.27, 13.39], [5.36, 1.58, 13.36], [5.92, 6.24, 13.71], [1.18, 7.77, 13.73], [0.21, 4.34, 14.5], [4.36, 2.23, 14.49], [4.72, 6.98, 14.54], [0.51, 9.04, 14.55], [3.68, 0.88, 15.14], [7.73, -1.71, 15.14], [7.79, 3.52, 15.16], [3.63, 5.88, 15.0], [1.26, 4.78, 15.63], [5.24, 2.94, 15.63], [5.32, -2.32, 15.86], [1.36, -0.23, 15.71], [2.68, 0.49, 16.34], [6.72, -1.78, 16.44], [6.64, 3.36, 16.29], [2.6, 5.48, 16.2], [2.39, 1.84, 17.19], [6.55, -0.3, 17.0], [6.38, 4.79, 16.99], [2.24, 6.89, 16.94], [3.23, 4.41, 17.24], [7.12, 2.26, 17.37], [7.28, -2.81, 17.55], [3.32, -0.64, 17.28], [2.81, 3.11, 18.12], [6.99, 0.82, 18.09], [7.03, 5.71, 18.16], [2.84, 7.98, 17.97], [4.07, 2.75, 19.08], [-0.24, 5.41, 18.68], [-0.24, 10.03, 18.56], [4.16, 7.36, 18.65], [1.52, 3.48, 19.01], [5.87, 0.87, 19.24], [6.04, 5.76, 19.44], [1.71, 8.29, 19.07], [0.46, 4.42, 19.76], [4.89, 1.81, 20.12], [4.86, 6.75, 19.96], [0.59, 9.25, 19.71], [3.84, 0.89, 20.94], [-0.66, 3.48, 20.45], [-0.39, 8.26, 20.53], [3.74, 5.98, 20.83], [1.16, 5.39, 20.85], [5.8, 2.74, 21.12], [5.48, -2.09, 20.84], [1.26, 0.4, 20.59], [4.49, -0.03, 12.4], [7.87, -3.14, 13.17], [3.24, 1.01, 0.58], [4.69, -1.46, 0.63], [0.33, 1.06, 0.5], [0.35, 6.04, 0.49], [1.82, 3.59, 0.5], [6.12, 1.06, 0.62], [6.17, 6.02, 0.57], [7.54, 3.57, 0.47], [3.31, 6.03, 0.42], [6.14, -0.66, 2.9], [7.57, -3.13, 2.86], [3.21, -0.65, 2.89], [3.21, 4.38, 2.88], [4.68, 1.84, 2.92], [0.33, 4.36, 2.86], [0.34, 9.38, 2.87], [1.78, 6.86, 2.86], [6.12, 4.37, 2.93], [0.31, 2.7, 5.24], [1.77, 0.2, 5.23], [6.12, -2.31, 5.27], [6.11, 2.68, 5.25], [7.55, 0.18, 5.26], [3.23, 2.69, 5.24], [3.22, 7.69, 5.25], [4.66, 5.2, 5.26], [0.34, 7.7, 5.22], [3.24, 1.0, 7.58], [4.65, -1.53, 7.63], [0.29, 0.99, 7.6], [0.33, 6.02, 7.59], [1.77, 3.46, 7.55], [6.08, 0.98, 7.63], [6.04, 6.01, 7.62], [7.54, 3.49, 7.57], [3.15, 5.99, 7.64], [5.97, -0.67, 10.01], [3.22, -0.66, 9.9], [4.65, 1.83, 9.98], [1.65, 4.54, 10.05], [0.25, 9.35, 9.93], [1.67, 7.07, 10.15], [6.15, 4.31, 9.89], [-0.04, 6.76, 12.56], [5.24, 5.19, 12.25], [2.64, 7.86, 12.48], [6.17, 2.72, 12.15], [2.23, 2.96, 12.38], [1.64, 0.28, 12.06], [7.51, -3.06, 10.29]]}, "run_times": ["search for forms and paths on the learned potential PET-MAD (147 atoms): 7,444 s on 16 vCPUs (AMD EPYC).", "r²SCAN relaxations of forms, paths and saddles in the DFT code, 16 runs (147 atoms): 12 to 220 s each on one H100.", "force constants on the learned potential PET-MAD, from which DFT's optimiser starts, 14 runs (147 atoms): 37 to 364 s each on 8 vCPUs (AMD EPYC, Intel Xeon).", "search for forms and paths on the learned potential PET-MAD, 12 runs (107 to 147 atoms): 2 to 1,228 s each on 8 vCPUs (AMD EPYC, Intel Xeon).", "r²SCAN single point, with a search for lower electronic states, in the DFT code, 14 runs (147 atoms): 33 to 75 s each on one H100.", "PBEsol stresses of the perfect crystal, for its lattice, in the DFT code (4 atoms): 5 s on 16 vCPUs (AMD EPYC).", "PBEsol single point, with a search for lower electronic states, in the DFT code, 4 runs (147 atoms): 19 to 25 s each on one H100.", "RPBE stresses of the perfect crystal, for its lattice, in the DFT code (4 atoms): 5 s on 16 vCPUs (AMD EPYC).", "RPBE single point, with a search for lower electronic states, in the DFT code, 4 runs (147 atoms): 22 to 25 s each on one H100.", "r²SCAN single point, with a search for lower electronic states, in the DFT code (148 atoms): 692 s on 16 vCPUs (AMD EPYC).", "PBEsol single point, with a search for lower electronic states, in the DFT code (148 atoms): 256 s on 16 vCPUs (AMD EPYC).", "RPBE single point, with a search for lower electronic states, in the DFT code (148 atoms): 283 s on 16 vCPUs (AMD EPYC).", "r²SCAN relaxations of forms, paths and saddles in the DFT code, 7 runs (107 atoms): 53 to 357 s each on 8 vCPUs (AMD EPYC 9755).", "r²SCAN single point, with a search for lower electronic states, in the DFT code, 6 runs (107 to 108 atoms): 405 to 545 s each on 8 vCPUs (AMD EPYC, AMD EPYC 9755).", "PBEsol single point, with a search for lower electronic states, in the DFT code, 3 runs (107 to 108 atoms): 174 to 196 s each on 8 vCPUs (AMD EPYC, AMD EPYC 9755).", "RPBE single point, with a search for lower electronic states, in the DFT code, 3 runs (107 to 108 atoms): 138 to 222 s each on 8 vCPUs (AMD EPYC, AMD EPYC 9755)."]}